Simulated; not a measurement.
{"formula": "Gd0.25Dy0.75VO3", "space_group": "Pnma", "property": "random alloy", "of": {"alloy": "Gd1-xDyxVO3", "x": 0.75}, "method": {"name": "r²SCAN+U (U = 1 eV on V) on a special quasirandom cell of 80 atoms, at 0 K and without the entropy of mixing; the gap is HSE06's without spin–orbit coupling, from that cell's highest filled level to its lowest empty one", "program": "Our DFT code, and icet 4.0 for the arrangement", "known_error": "In our tests on seven magnetic oxides of Ti or V, HSE06's gap was 0.9 to 2.2 eV wider than the measured one."}, "notes": ["The gap is that of one small arrangement, whose outermost levels may lie on a few atoms, so it can differ in a larger cell.", "Real 4f levels can lie within the gap, and absorb light below it.", "In our tests two codes' mixing energies differed by up to 1.3 meV per atom, which here would be 0.03 eV in the interaction parameter.", "All these orders and moments are of the electrons outside the 4f shells of Dy, which are held in the core. Real 4f moments add to or oppose them, and can outweigh them.", "r²SCAN+U can choose the wrong magnetic order for an end member, or give one to a crystal that really has none.", "The cell holds only 4 Gd atoms, so it is a rough stand-in for a random alloy.", "The distances are means over each shared site's 8 nearest atoms.", "Our list of phases has no other structure of this formula, so none was compared.", "Dy is calculated as trivalent, with its 4f electrons held in the core, so their moment and levels are left out. Its PAW file is pslibrary's, regenerated with an added f projector that was set by agreement with VASP.", "Holding 4f in the core leaves false steps in formation energy from one lanthanide to the next. In our tests against measurement, and relative to La₂O₃, the sesquioxides in plain r²SCAN are bound too weakly by 0.4 eV for each Pr, 0.25 for Nd and 0.1 for Sm, and too strongly by up to 0.1 for Tb to Er and 0.2 for Tm. Gd's and Lu's, with 4f in the valence, are 0.15 and 0.2 too weak on that scale. The steps are smaller in alloys. A frozen 4f shell overstates the lanthanides' contraction. In our r²SCAN tests against measured cells, insulators' volumes were typically 2% too large with Pr or Nd and 1 to 2% too small with Dy to Tm, against 0.5% too large with Y, La or Lu."], "values": {"band_gap_eV": 2.41, "mixing_energy_meV_per_atom": -0.5, "interaction_parameter_eV_per_shared_site": -0.013, "formation_energy_eV_per_atom": -3.296, "net_spin_moment_without_the_4f_moments_of_Dy_μB_per_atom": 0.05, "mean_sizes_of_spin_moments_in_atomic_spheres_without_the_4f_moments_of_Dy_μB": {"Gd": 6.84, "V": 1.51}, "density_g_per_cm3": 7.66, "volume_Å3_per_atom": 11.27, "volume_above_vegards_law_percent": 0.1, "mean_nearest_neighbour_distances_Å": {"Gd–O": 2.45, "Dy–O": 2.42}}, "structure": {"cell": {"a": 5.66, "b": 7.531, "c": 5.29}, "sites": [[{"Gd": 0.25, "Dy": 0.75}, "4c", 0.0705, 0.25, 0.4792], ["V", "4a", 0, 0, 0], ["O", "4c", 0.4619, 0.25, 0.6102], ["O", "8d", 0.1952, 0.5563, 0.6899]], "relaxed_in": "r²SCAN+U", "starting_structure": "one between the relaxed GdVO3 and DyVO3, both begun in the structure of GdVO3, which is a calculated one from the Materials Project"}, "ground_state": {"method": "r²SCAN+U", "program": "our DFT code", "energy_above_hull_meV_per_atom": 1}, "notes_on_the_results": {"notes": ["Holding 4f in the core leaves false steps in volume: in our tests it was about 2% too large with Pr or Nd and 1 to 2% too small with Dy to Tm, against about 0.5% too large with La, Y or Lu. So the end members' difference in size, and the mixing energy that comes from it, can be far off where that difference is small.", "The cell's spins were started in the ferrimagnetic order that was found for GdVO3, with its ions' orbitals filled as in the end members. Another cell, which was started in DyVO3's order, gave a mixing energy of 183.2 meV per atom, at x = 0.75. No other start was tried, so a lower state may exist, and a real alloy's spins may be disordered. The mixing energy is taken from each end member's own lowest state, which for DyVO3 is antiferromagnetic.", "Of its spins, 4 of the 4 on Gd ended against the net moment, and none had turned over.", "The structure is the supercell's average, in GdVO3's symmetry, and the atoms lie up to 0.06 Å from its sites. A learned potential took the relaxation's first steps, and DFT finished it.", "The formation energy is relative to hcp Dy, ferromagnetic hcp Gd, V's fitted energy and O₂'s fitted energy."]}, "run_times": {"this_property": ["Our DFT code, r²SCAN+U single point, 18 runs (20 atoms): from 19 s (90 k-points, light settings) to 3.8 min (36 k-points, spin-polarised) on 4 vCPUs, summing to 26 min.", "Our DFT code, r²SCAN+U single point, 58 runs (spin-polarised): from 23 s (20 atoms, 90 k-points, light settings) to 7.9 min (40 atoms, 48 k-points, light settings) on 16 vCPUs, summing to 2.0 h.", "Our DFT code, r²SCAN+U single point, 2 runs (80 atoms, 48 k-points, spin-polarised): 17 min to 3.1 h each on 32 vCPUs (AMD EPYC).", "Our DFT code, r²SCAN+U search for the lowest filling of the orbitals, 4 runs (20 atoms, 18 k-points, spin-polarised, light settings): 33 s to 16 min each on 4 vCPUs, summing to 23 min.", "Our DFT code, r²SCAN+U relaxation, 7 runs (spin-polarised): from 79 s (20 atoms, 54 k-points, 5 steps) to 61 min (80 atoms, 3×3×3 k-mesh, 6 steps) on 16 vCPUs, summing to 84 min.", "Our DFT code, r²SCAN+U relaxation (80 atoms, 3×3×3 k-mesh, spin-polarised, 4 steps): 58 min on 32 vCPUs (AMD EPYC).", "Our DFT code, r²SCAN+U single point with band energies, 7 runs (spin-polarised): from 41 s (20 atoms, 180 k-points, bands at 15 k-points) to 70 min (80 atoms, 48 k-points, bands at 7 k-points) on 16 vCPUs, summing to 76 min.", "Our DFT code, r²SCAN+U single point with band energies (80 atoms, 48 k-points, bands at 36 k-points, spin-polarised): 24 min on 32 vCPUs (AMD EPYC).", "The learned potential PET-OMat, first guess at the structure, which DFT may not use (20 atoms): 10 s on 4 vCPUs (AMD EPYC).", "The learned potential PET-OMat, relaxations of the shaken end members, with the choice of their supercell (80 atoms): 35 s on 4 vCPUs (AMD EPYC).", "icet and the learned potential PET-OMat, search for a special quasirandom structure, and its relaxation to start DFT from (80 atoms): 34 s on 4 vCPUs (AMD EPYC).", "Our DFT code, r²SCAN+U relaxation, with its SCF unconverged, 4 runs (80 atoms, 3×3×3 k-mesh, spin-polarised): from 35 min to 3.4 h (3 steps) on 16 vCPUs (AMD EPYC), summing to 5.9 h.", "Our DFT code, r²SCAN+U relaxation, unconverged, 3 runs (80 atoms, 3×3×3 k-mesh, spin-polarised, 6 steps): 3.8 to 6.0 h each on 32 vCPUs, summing to 15 h.", "Our DFT code, r²SCAN+U single point, with its SCF unconverged (80 atoms, 48 k-points, spin-polarised): 54 min on 32 vCPUs (AMD EPYC).", "Our DFT code, HSE06 single point (80 atoms, 8 k-points, spin-polarised): 3.1 h on 32 vCPUs (AMD EPYC).", "Together these used 924 vCPU-hours.", "Its runs, timed or not, include those on its pure end members."]}}